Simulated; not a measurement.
{"film": "amorphous InGaZnO₄", "defect": "one Cl in place of an O", "method": "Plane-wave PAW DFT in our DFT code, at the one k-point (¼, ¼, ¼) and at the film's own fixed lattice. r²SCAN found the structures, with the middle of a smooth cutoff at 330 eV in the searches and then at 540 eV. HSE06, DD-PBE0 and HISS are single points at those structures, at 510 eV. DD-PBE0 has 1/ε∞ = 0.276 of exact exchange, by the film's calculated ε∞, and HISS is a double range-separated hybrid. An even number of electrons was relaxed without spin, and then tested for a lower magnetic state in r²SCAN, but not in the hybrids. \"HSE06, relaxed\" is no single point, but has each structure converged again in HSE06. At each charge DFT relaxed starting structures about the site. Where a first round of those gave a form of the wanted sort, with an even number of electrons, a learned potential proposed more. The lowest form of that sort was taken, which needn't be the lowest in the cell. Where hops were searched, it then settled, step by step, into any lower minimum that it reaches with its charge kept, either over less than 0.2 eV or, if that minimum is no hop away, by a way no higher than its lowest hop. The film wasn't annealed about it. At +1 it's the ion Cl⁻ at the chosen O's site, or within 2.5 Å of it. At −1, r²SCAN searched for a form that traps two further electrons on metals, of which one lies within 4.2 Å of that site or of the ion. Where there is none, or the level (+1/−1) lies over the conduction edge, it's a shallow donor as far as this search shows, and any such trap is at most metastable. Its starts had the ion at or beside its site, so that form and level are for an ion that has had no time to diffuse away. Parting into a neutral vacancy and a distant ion is often lower, and is estimated apart, where both were calculated. That adds the vacancy's formation energy to that of the added ion that is its cell's lowest in r²SCAN, with no interaction or barrier. Charge 0 wasn't searched, since all three traps of one electron that we tested gave it to the band in a larger cell. A formation energy has the Fermi level at the same method's conduction edge, counts Cl from ½Cl₂ and O from ½O₂ at rest, and has Kumagai and Oba's correction for a charge's images. A level (q/q′) is the Fermi level at which those charges' lowest forms tie. Unless they say otherwise, levels are counted from the same method's conduction edge in the perfect cell, with its atoms at rest, so a positive one is in the band. The valence edge is that cell's highest filled level, and a level under it means that the holes would rather be in the band. Two charges' forms may lie at different places, and what is calculated from both then includes the energy of that move. A site that has no such form, as one that traps nothing, has no value. Two sites that lead to one form count once. Each quantity is over the sites that have it in all the methods shown, if there are at least four, and a method that lacks over a fifth of its sites isn't shown. Any groups are by the metals about the defect's anion, or for a level or a filling about the O that was taken out.", "film's_making": "The film is modelled by 8 cubic, periodic and stoichiometric cells of 168 atoms, with no surface and no hydrogen of their own. A learned potential cooled each from a melt, at 10 K/ps from 1,900 to 700 K, at no pressure. r²SCAN relaxed the cells to zero pressure, though a cube keeps a shear stress of about 1 GPa, and aged them: it put a vacancy (neutral, and +2) or a proton at each O, or a hydride beside each metal atom, relaxed, undid that and relaxed again, and kept any form that was over 0.04 eV lower with no O–O or metal–metal bond. A wider search can still find lower ones. A sputtered or ALD film isn't made so, and its structure may differ.", "known_errors": {"levels": "At 30 sites of ten such defects in three compositions, r²SCAN's search was repeated with up to twice the starts and other random shakes. Of their 55 forms, 51 kept their energy within 0.05 eV. The other four differed by 0.3 to 0.5 eV (20 to 35% of r²SCAN's mean gap), two each way, so a search can miss a lower form. The two that fell were among the five traps beside F or Cl, so the level (+1/−1) may well be too high, there by 0.15 eV. In cells four times as large, relaxed again in r²SCAN at the lower cutoff and with no new search, 55 formation energies moved by 0.13 eV, and 39 levels by 0.12 (root mean squares; both about 9% of that gap). Those of charged added O, of two holes and of two trapped electrons moved by up to 0.5. At the same structures, 16 r²SCAN levels differed in VASP by 0.04 eV, and 47 formation energies by 0.08 (root mean squares; 3 and 6% of that gap). At 15 sites this defect's formation energy at +1 was higher there, by 0.13 eV (9%) on average, for a reason that we haven't traced. From each method's conduction edge, 27 two-electron levels of added O, and of N, F or Cl in an O's place, lay on average 0.60 eV higher in r²SCAN than in the RPA with G₀W₀'s edge, and 0.42 higher in HSE06 (20 and 14% of G₀W₀'s gap). DD-PBE0's and HISS's differed from the RPA's by 2 and 4% of it (root mean squares)."}, "lab_check": {"levels": "No energy or level of this defect in an amorphous film was compared with a measurement, so those and their trends with composition are unchecked. In crystals, the enthalpies of making ZnCl₂, GaCl₃ and InCl₃ from their metals' oxides and Cl₂, with O₂ given off, were compared with measured ones, at 298 K and with r²SCAN's harmonic modes. HSE06's were 0.06 eV off for each Cl (a root mean square; 25% of these small enthalpies), within our bar of 0.2 eV, r²SCAN's 28%, DD-PBE0's 24% and HISS's 9%. HSE06's changes between metals were off by 12% of the measured changes, within our bar of 50%. None has dispersion, which would lower these open crystals, so errors may cancel there. HSE06's gap of amorphous InGaZnO₄ is 21% under measured ones, and DD-PBE0's and HISS's are 8 to 9% over."}, "density_g/cm³": 5.84, "sites": "16 in 8 cells, each an O that was chosen at random, apart from its cell's others", "of_which_had_their_hops_searched,_and_so_could_settle_lower": 16, "mean_gap_eV": {"r²SCAN": 1.37, "HSE06": 2.49, "DD-PBE0": 3.43, "HISS": 3.39, "HSE06, relaxed": 2.54}, "sites_with_a_form_from_r²SCAN's_search,_by_charge": {"+1": 16, "−1": 16}, "sites_with_both_even_charges,_by_the_stablest_at_the_conduction_edge": {"r²SCAN": {"+1": 16}, "HSE06": {"+1": 15}}, "the level (+1/−1) from the conduction edge, in eV": {"sites": 13, "mean": {"r²SCAN": 0.92, "HSE06": 0.75, "DD-PBE0": 0.37, "HISS": 0.5, "HSE06, relaxed": 0.71}, "standard_deviation": {"r²SCAN": 0.43, "HSE06": 0.43, "DD-PBE0": 0.44, "HISS": 0.46, "HSE06, relaxed": 0.43}, "least": {"HSE06": -0.01, "DD-PBE0": -0.4, "HISS": -0.34, "HSE06, relaxed": -0.04}, "most": {"r²SCAN": 1.71, "HSE06": 1.51, "DD-PBE0": 1.14, "HISS": 1.27, "HSE06, relaxed": 1.49}, "note": "At 7 of the 13 the trap is shallow in r²SCAN, and a larger cell may not hold it."}, "the formation energy at charge +1, in eV": {"sites": 15, "mean": {"r²SCAN": 1.41, "HSE06": 1.71, "DD-PBE0": 2.08, "HISS": 2.09, "HSE06, relaxed": 1.74}, "standard_deviation": {"r²SCAN": 0.62, "HSE06": 0.6, "HSE06, relaxed": 0.6}, "least": {"r²SCAN": -0.22, "HSE06": 0.21, "HISS": 0.62, "HSE06, relaxed": 0.23}, "most": {"r²SCAN": 2.17, "HSE06": 2.52, "DD-PBE0": 2.92, "HISS": 3.1, "HSE06, relaxed": 2.55}}, "the formation energy at charge −1, in eV": {"sites": 14, "mean": {"r²SCAN": 3.23, "HSE06": 3.18, "DD-PBE0": 2.79, "HISS": 3.05, "HSE06, relaxed": 3.13}, "standard_deviation": {"HSE06": 0.65, "DD-PBE0": 0.65, "HISS": 0.68, "HSE06, relaxed": 0.64}, "least": {"r²SCAN": 2.31, "HSE06": 2.16, "DD-PBE0": 1.76, "HISS": 2.03, "HSE06, relaxed": 2.13}, "most": {"r²SCAN": 4.69, "HSE06": 4.45, "DD-PBE0": 4.06, "HISS": 4.33, "HSE06, relaxed": 4.39}, "note": "At 8 of the 14 the trap is shallow in r²SCAN, and a larger cell may not hold it."}, "the Fermi level at which the ion at charge +1 would take two electrons and part into a neutral vacancy and a distant ion, from the conduction edge, in eV": {"sites": 15, "mean": {"r²SCAN": 0.6, "HSE06": 0.44, "DD-PBE0": 0.05, "HISS": 0.2, "HSE06, relaxed": 0.41}, "standard_deviation": {"r²SCAN": 0.38, "HSE06": 0.4, "DD-PBE0": 0.4, "HISS": 0.4, "HSE06, relaxed": 0.4}, "least": {"r²SCAN": 0.07, "HSE06": -0.14, "DD-PBE0": -0.54, "HISS": -0.44, "HSE06, relaxed": -0.17}, "most": {"r²SCAN": 1.25, "HSE06": 1.2, "DD-PBE0": 0.82, "HISS": 0.99, "HSE06, relaxed": 1.17}, "note": "At 1 of the 15 the vacancy is shallow in r²SCAN."}, "the energy of filling the same site's vacancy from ½Cl₂, from charge 0 to +1, with electrons at the conduction edge, in eV": {"sites": 14, "mean": {"r²SCAN": -2.37, "HSE06": -1.89, "DD-PBE0": -1.58, "HISS": -1.94, "HSE06, relaxed": -1.86}, "least": {"r²SCAN": -3.62, "HSE06": -3.2, "DD-PBE0": -2.86, "HISS": -3.08, "HSE06, relaxed": -3.16}, "most": {"HSE06": -1.08, "DD-PBE0": -0.75, "HISS": -1.05, "HSE06, relaxed": -1.05}}, "the energy of filling the same site's vacancy from ½Cl₂, from charge +2 to +1, with electrons at the conduction edge, in eV": {"sites": 14, "mean": {"r²SCAN": -2.04, "HSE06": -1.96, "DD-PBE0": -2.43, "HISS": -2.64, "HSE06, relaxed": -1.99}, "standard_deviation": {"HSE06, relaxed": 0.6}, "least": {"r²SCAN": -2.88, "HSE06": -2.81, "DD-PBE0": -3.3, "HISS": -3.57, "HSE06, relaxed": -2.82}}}